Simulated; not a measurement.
{"formula": "KPF6", "space_group": "Fm-3m", "property": "spin–orbit splittings at the band edges", "method": {"name": "r²SCAN with spin–orbit coupling", "program": "dft", "known_error": "In our tests on 11 semiconductors with no atom heavier than tellurium, r²SCAN's split-off energies were typically 5% under the measured ones (in Carrier and Wei, arXiv:cond-mat/0403409), while its gaps are usually too narrow, and its spin splittings have had only one test against measurement (Sakano et al., arXiv:1205.3005)."}, "notes": ["The bands, and so the gap, were made self-consistent with spin–orbit coupling, with no atom moved.", "The crystal has an inversion, which with time reversal keeps every level twofold, so no band's spins are split.", "The remaining notes are on the crystal's structure and ground state.", "The gap of a halide in r²SCAN is typically 25 to 35% too narrow, by our tests."], "caution": "The crystal's structure or ground state is in some doubt; see the notes after the results.", "structure": {"cell": {"a": 8.5}, "sites": [["K", "4a", 0, 0, 0], ["P", "4b", 0.5, 0.5, 0.5], ["F", "24e", 0.3099, 0, 0]], "relaxed_in": "r²SCAN", "starting_structure": "a calculated one from the Alexandria database"}, "values": {"r²SCAN_gap_without_the_coupling_eV": 8.27, "r²SCAN_gap_with_the_coupling_eV": 8.25, "valence_top_at": "Γ", "conduction_bottom_at": "Γ", "valence_split_off_energy_eV": 0.034, "valence_spin_splitting_meV": 0, "valence_spin_splitting_coefficient_α_eV_Å": 0, "conduction_spin_splitting_meV": 0, "conduction_spin_splitting_coefficient_α_eV_Å": 0}, "ground_state": {"method": "r²SCAN", "program": "dft", "energy_above_hull_meV_per_atom": 32, "magnetic_order": "none"}, "notes_on_the_results": {"notes": ["Without the coupling, the valence edge at Γ is a threefold level. With it, the edge there is fourfold, counting spins, and a twofold level lies 34 meV lower, which is the split-off energy.", "Without the coupling, the conduction edge isn't a threefold level that lies clear of the other bands, so it gets no split-off energy.", "The remaining notes are on the crystal's structure and ground state.", "The crystal lies 32 meV per atom above another structure of this formula, one from the Materials Project in space group R-3."]}, "run_times": {"this_property": ["r²SCAN+SOC single point with band energies (8 atoms, 4×4×4 k-mesh, with a search for the band edges over many further k-points): 5 s on 16 vCPUs (Intel Xeon)."]}}